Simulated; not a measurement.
{"formula": "Ba2GaNbO6", "space_group": "Fm-3m", "property": "point defect", "of": {"defect": "Mg on Ga's site"}, "method": {"name": "HSE06 supercell at one k-point, with the atoms held where r²SCAN left them after a search in PBEsol, and corrected for its size", "program": "VASP 6.6.1, with our DFT code for the band gap and the permittivities, and pydefect 0.10.1 for the correction", "known_error": "Only two deep acceptors' levels were checked, which were 0.06 and 0.13 eV deeper than measured; it binds localised holes less deeply than our study in r²SCAN, by up to 2 eV in the widest gaps."}, "notes": ["Charges from +1 to −1 were calculated, in a supercell of 60 atoms whose images lie 9.9 Å apart. There, at one mean-value k-point, away from Γ, VASP relaxed nine defect structures with PBEsol, and then, with r²SCAN, the best at each charge that the defect held. A relaxation stops, often at its first step in the second functional, once it is predicted to gain under 4 meV more in the first or 8 meV in the second, and that gain is counted. One that runs out of steps may have up to 50 meV left. The size correction (after Kumagai and Oba) uses a static permittivity of 33.", "This Mg has no valence electron left to give once the defect's charge is −1, so at +1 the further holes are on the host's atoms. Only the nearest neighbours are listed, so longer bonds may be left out.", "In such a compound of Nb, HSE06's gap may be too wide as well as too narrow, and the levels' depths err with it.", "The remaining notes are on the crystal's structure and ground state.", "In a wide-gap oxide of Ti, V, Nb, Ta, Mo or W, the gap in r²SCAN is typically 0 to 15% below the measured edge of absorption, by our tests."], "caution": "Some of these results are doubtful; see the notes after them.", "structure": {"cell": {"a": 8.064}, "sites": [["Ba", "8c", 0.25, 0.25, 0.25], ["Ga", "4a", 0, 0, 0], ["Nb", "4b", 0.5, 0.5, 0.5], ["O", "24e", 0.2516, 0, 0]], "relaxed_in": "r²SCAN", "starting_structure": "a calculated one from the Alexandria database"}, "values": {"host_band_gap_eV": 4.81, "stable_charges": null, "transition_levels": [{"charges": "+1/-1", "above_valence_band_eV": null, "below_conduction_band_eV": null}]}, "ground_state": {"method": "r²SCAN", "program": "our DFT code", "energy_above_hull_meV_per_atom": 0, "magnetic_order": "none"}, "notes_on_the_results": {"notes": ["VASP then ran HSE06 on three of the defect's structures and on the perfect cell, with the atoms held. Those are the states that were stable in r²SCAN or might become so, and the hybrid hasn't tested any other charge. The valence-band top is the perfect cell's highest level, moved by r²SCAN's step from its k-point to the true top, and the gap of 4.8 eV is HSE06's by our DFT code.", "The study in r²SCAN has these doubts. A hole traps itself beside it by 0.41 eV, and in the perfect crystal by 0.32 eV, so the defect hardly binds it, and the energy and levels at a charge of 0 aren't counted. The hybrid ran only on its structures, so a level beside a charge of 0 isn't settled here either.", "As the Fermi level rises through the gap, the defect's charge seems to go from +1 to −1. (+1/−1) isn't settled, and came out 0.34 eV above the valence-band top and 4.47 eV below the conduction-band bottom. It takes more than one electron at once, but there the charge 0 lies 0.04 eV higher, so near that a negative U isn't shown.", "Counting from the valence-band top, the study from r²SCAN's energies, in the same gap, has (+1/0) unsettled at 0.12 eV; (0/−1) at 0.41 eV. That study's energy at a charge of 0 isn't plain r²SCAN's, whose self-interaction tends to spread a carrier. The trapped hole's energy is taken from its orbital, as calculated in the same structure without that carrier. Not all of that study's levels are settled.", "At a charge of −1, it has 6 O at 2.07 Å, where Ga had 6 O at 2.03 Å. At a charge of +1, it has 6 O at 1.94 to 2.11 Å, where Ga had 6 O at 2.03 Å, and 2 O atoms have moved 0.6 to 0.8 Å off their sites, and two O have formed a bond of 1.56 Å.", "At a charge of +1, HSE06 leaves a force of 1.0 eV/Å, net of any in the perfect cell, on an atom, so that state might gain up to some tenths of an eV by relaxing. With self-interaction taken out, the study in r²SCAN traps a hole 0.41 eV from the valence-band top, at a charge of 0. Methods can differ by half an eV or more on such a carrier, even on one structure."]}, "run_times": {"this_property": ["Our DFT code, r²SCAN single point (10 atoms, 4×4×4 k-mesh): 5 s on 4 vCPUs (Intel Xeon).", "Our DFT code, HSE06 single point with band energies (10 atoms, 4×4×4 k-mesh, bands at 1 k-point): 11 s on 16 vCPUs (AMD EPYC).", "Our DFT code, r²SCAN single point with band energies (10 atoms, 5×5×5 k-mesh, bands at 4 k-points): 5 s on 4 vCPUs (Intel Xeon).", "Our DFT code, r²SCAN DFPT Γ-point phonons, permittivity and Born charges with their ground state (10 atoms, 4×4×4 k-mesh, further k-points of its own for the field's response): 54 s on 4 vCPUs (Intel Xeon).", "pydefect, finite-size charge corrections, 14 runs: 2 to 3 s each on 4 vCPUs (AMD EPYC), summing to 39 s.", "Its runs, timed or not, include those on the perfect crystal, and the semilocal search for the defect's structures."]}}